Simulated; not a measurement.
{"formula": "MgZr3N", "space_group": "Pm-3m", "property": "electron–phonon coupling and superconductivity", "method": {"name": "Harmonic phonons and their coupling to the electrons by linear response in r²SCAN, without spin–orbit coupling, and then the isotropic Eliashberg equations, with an assumed μ* of 0.13, the conventional value (arXiv:cond-mat/9604124), which we take at the phonons' root mean square energy", "program": "dft", "known_error": "In our tests on 39 superconductors it gave 0.3 to 5.5 times the measured transition temperature, and typically 1.3 times, on 20 its λ was typically 1.5 times the value inferred from experiment, and a few metals that hardly superconduct, or don't, got transitions of up to 12 K."}, "notes": ["The mesh of phonons stands for a supercell 14 Å wide. The electrons' smearing of 0.4 eV, with which the phonons were calculated, can hide a weak charge-density wave. For the sums over the Fermi surface, the phonons and their coupling were interpolated onto a much denser mesh.", "A transition temperature of zero means that none was found down to 0.1 K.", "Our own script gets the gap at 0 K, which is Δ and not 2Δ, from the isotropic transition by Mitrović's fit, the coherence length from that gap, and the penetration depth from λ and the plasma energy, as means over directions for a crystal without defects."], "caution": "Some of these results are doubtful; see the notes after them.", "values": {"electron_phonon_coupling_lambda": 0.38, "lambda_by_the_element_that_moves": {"Mg": 0.02, "Zr": 0.32, "N": 0.04}, "three_lowest_branches_share_of_lambda_percent": 36, "most_strongly_coupled_share_of_the_zone_that_gives_half_of_lambda_percent": 41, "superconducting_temperature_K": 0.22, "superconducting_temperature_at_other_mu_star_K": {"0.10": 0.57, "0.16": 0}, "superconducting_temperature_anisotropic_K": 0.26, "superconducting_temperature_by_mcmillans_formula_K": 0.25, "superconducting_temperature_by_allen_and_dynes_formula_K": 0.26, "superconducting_gap_meV": 0.034, "london_penetration_depth_nm": 62, "coherence_length_nm": 2100, "sommerfeld_coefficient_with_phonon_enhancement_mJ_per_K2_per_mol_of_formula_units": 7.4, "states_of_both_spins_at_fermi_level_per_eV_per_atom": 0.45, "plasma_energy_eV": 3.7, "root_mean_square_fermi_speed_1e6_m_per_s": 0.46, "coupling_weighted_logarithmic_mean_phonon_energy_meV": 18, "coupling_weighted_root_mean_square_phonon_energy_meV": 26, "lambda_times_mean_square_phonon_energy_meV2": 250, "phonon_energy_below_which_half_of_lambda_lies_meV": 18, "highest_phonon_energy_meV": 64}, "structure": {"cell": {"a": 4.518}, "sites": [["Mg", "1a", 0, 0, 0], ["Zr", "3c", 0, 0.5, 0.5], ["N", "1b", 0.5, 0.5, 0.5]], "relaxed_in": "r²SCAN", "starting_structure": "a calculated one, made by putting other elements into a structure from the Materials Project or the Crystallography Open Database and relaxing it with the learned potential PET-OMat"}, "ground_state": {"method": "r²SCAN", "program": "dft", "energy_above_hull_meV_per_atom": 34, "magnetic_order": "none"}, "notes_on_the_results": {"notes": ["The anisotropic transition temperature is from equations that let the gap vary over the Fermi surface, and follow the density of states away from the Fermi level. At a quarter of that temperature, the middle 90% of the states at the Fermi level have gaps of 0.024 to 0.046 meV, a spread of 62% of their mean. With a transition under 1 K, that spread is unsure, and isn't among the values.", "With an eighth of the points on the mesh for the Fermi surface, λ comes out within 1%, and the transition within 0.1 K. The full mesh's density of states is within 3% of the converged one. The phonons' own mesh wasn't refined. The phonons were calculated directly at none of the wavevectors that would double the primitive cell, so an instability there could be missed."]}, "run_times": {"this_property": ["r²SCAN single point, 2 runs (5 atoms): 4 s (5×5×5 k-mesh) and 6 s (11×11×11 k-mesh) on 4 vCPUs (Intel Xeon Platinum 8488C).", "r²SCAN relaxation (5 atoms, 500 k-points, 2 steps): 5 s on 4 vCPUs (Intel Xeon 6975P-C).", "r²SCAN DFPT electron–phonon coupling with its ground state, Boltzmann resistivity and Eliashberg equations (5 atoms, 9×9×9 k-mesh, 3×3×3 q-mesh, 22×22×22 fine k- and q-mesh): 3.7 min on 16 vCPUs (AMD EPYC).", "Together these used 60 vCPU-minutes."]}}